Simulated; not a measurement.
{"formula": "SrHo2CuO5", "space_group": "Pnma", "property": "altermagnetism and spin splitting", "method": {"name": "r²SCAN+U (U = 3 eV on Cu)", "program": "our DFT code", "known_error": "Its classing of a given order agreed with a second analysis for all 137 antiferromagnets in our tests, so it is as sure as the calculated order and structure."}, "notes": ["In the calculated order, spins are opposed in half of the Cu–Cu pairs at 4.96 Å and in all at 5.58 Å. The real crystal's pattern can be another.", "The class leaves out the moments of the 4f electrons that are held in the core, and so holds only while those have no order of their own.", "The remaining notes are on the crystal's structure and ground state.", "Ho is calculated as trivalent, with its 4f electrons held in the core, so their moment and levels are left out. Its PAW file is pslibrary's, regenerated with an added f projector that was set by agreement with VASP.", "In our tests on ten oxides and oxychlorides of divalent Cu, the gap in r²SCAN with a U missed measured ones by 0.4 eV on average, and was from 1.0 too narrow to 0.4 too wide.", "r²SCAN+U can choose the wrong magnetic order, or give one to a crystal that really has none."], "values": {"is_altermagnet_without_4f_moments": false, "largest_spin_moment_within_a_sphere_without_4f_moments_μB": 0.66, "best_other_order_less_best_altermagnet_meV_per_magnetic_atom": -1.7}, "structure": {"cell": {"a": 11.949, "b": 5.578, "c": 7.049}, "sites": [["Sr", "4c", 0.0887, 0.25, 0.0797], ["Ho", "4c", 0.2124, 0.25, 0.6161], ["Ho", "4c", 0.4266, 0.25, 0.8955], ["Cu", "4c", 0.3382, 0.25, 0.2837], ["O", "4c", 0.4046, 0.25, 0.5749], ["O", "8d", 0.0665, 0.5072, 0.6662], ["O", "8d", 0.2244, 0.0052, 0.3519]], "relaxed_in": "r²SCAN+U (U = 3 eV on Cu)", "starting_structure": "a measured one from the Crystallography Open Database"}, "ground_state": {"method": "r²SCAN+U", "program": "our DFT code", "energy_above_hull_meV_per_atom": 22, "magnetic_order_without_4f_moments": "antiferromagnetic"}, "notes_on_the_results": {"notes": ["It isn't an altermagnet, since a translation takes one spin's atoms to the other's, which makes the two spins' bands the same at every k-point. Of the orders that were searched, the best altermagnet lies 1.7 meV per Cu higher. That compares the best order of each sort on the structure and k-points of the search's rougher runs, and so leaves out what each gains by relaxing."]}}